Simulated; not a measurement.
{"guest": "C", "face": "Ru(10-10)", "about": "C on the face and between the atoms under it. That bears on whether it gathers at the face of a growing film of Ru, or is buried in it.", "coverage": "1 C atom in the cell, or 1.4 on each nm²", "method": "Plane-wave PAW DFT in VASP 6.6.1, with its usual datasets at 450 eV. rev-vdW-DF2 made the structures, from the proposals of the learned potential PET-MAD. RPBE, BEEF-vdW and r²SCAN+rVV10 are single points on those, with all lengths scaled to each one's own lattice. The face is an ideal one, in a small cell with no other defect, and energies are electronic unless they say otherwise. The slab is Ru60, 10.0 Å thick with its lowest 18 atoms held, in a cell of 0.69 nm² by 23.7 Å. Its k-mesh is 3×3 for structures and 4×4 shifted for energies, which are extrapolated from a Gaussian smearing of 0.2 eV, and have a dipole correction. The slab's runs have no spin, and each state was tested for a magnet from one start in rev-vdW-DF2. Against rev-vdW-DF2's, lengths are +0.9% in RPBE, +0.8% in BEEF-vdW, -0.3% in r²SCAN+rVV10. A depth is measured from the surface that a ball of radius 4 Å traces as it rolls over the film's nuclei. An atom is on the face where that is negative, shallow down to 2.15 Å, and deep from there to 4.3 Å.", "search": "PET-MAD relaxed 101 starts of the atom, on the face and under it, and found 12 minima that leave the other atoms on their sites. DFT relaxed the lowest few of each zone, and also started in up to three shallow holes where PET-MAD has no minimum. A zone's state is the lowest that ended there. Any structure in which whole planes of the film had slid was set aside, even if lower, since these values are for the unfaulted film. PET-MAD then tried 26 bands between near minima, and 48 pushes of the atom. A top is the highest saddle that DFT converged on the lowest route that was found between two states, and was followed down on both sides. A route may begin at any site on the face whose depth is less than −0.8 Å, since moves along the face are taken to be easier. A lower state or route may exist, and a hop this near the face needn't have the bulk's barrier. Last, as a test, each buried state with a film atom over 0.6 Å off its clean site was shaken at random, by about 0.08 Å an atom, and relaxed again. One such shake can miss an unstable state.", "known_errors": ["Our check against measurements, mostly quoted ones, had only lone atoms in pure metals, with no halogen and only two on a lattice site. It added the interstitials' zero-point energies. For the deepest H's energy against the enthalpy of solution in the bulk, in 14 cases (H), rev-vdW-DF2 was off by a mean 0.11 eV (24% of their mean size), and by 21% in the changes between them, which met our mark. The first figure is 42% in RPBE, 52% in BEEF-vdW and 23% in r²SCAN+rVV10. For the face's state against the deepest, beside the enthalpy of segregation, in 15 cases (C, S, Si and H), rev-vdW-DF2 was off by a mean 0.29 eV (23% of their mean size), and by 56% in the changes between them, which missed our mark. The first figure is 25% in RPBE, 25% in BEEF-vdW and 30% in r²SCAN+rVV10. Those on a lattice site were off by 0.70 eV (50%) and 0.75 eV (79%), against measurements that we had marked beforehand as weak.", "For the barriers against measured ones, most of which are of diffusion in the bulk and were set beside the inner hop's, in 15 cases (C, H, N and O), rev-vdW-DF2 was off by a mean 0.24 eV (18% of their mean size), and by 34% in the changes between them, which missed our mark. The first figure is 17% in RPBE, 19% in BEEF-vdW and 19% in r²SCAN+rVV10.", "In random samples, the differences between a case's states and tops moved by a mean 0.01 eV (1% of their mean size) and at most 0.10 eV, in 174 cases, with two more k-points each way in rev-vdW-DF2. Lone atoms' formation energies then moved by a mean 0.01 eV (1% of their mean size) and at most 0.14 eV, in 171 cases. The Bader charges' grid wasn't tested.", "Our DFT code, a second code with its own datasets, differed on the energies between states and tops by a mean 0.02 eV (1% of their mean size) and at most 0.14 eV, in 122 cases, and in r²SCAN+rVV10 by a mean 0.02 eV (1% of their mean size) and at most 0.15 eV, in 122 cases. It didn't repeat the formation energies.", "On lattice sites, a larger slab moved those differences in rev-vdW-DF2 by a mean 0.11 eV (13% of their mean size) and at most 0.53 eV, in 18 cases, and the formation energies by a mean 0.09 eV (5% of their mean size) and at most 0.59 eV, in 20 cases.", "Between the atoms, a larger slab moved those differences in rev-vdW-DF2 by a mean 0.08 eV (4% of their mean size) and at most 0.37 eV, in 9 cases, and the formation energies by a mean 0.05 eV (4% of their mean size) and at most 0.20 eV, in 9 cases.", "With three times the starts, on the same potential, 1 of 119 states and 1 of 15 tops were new or over 0.05 eV lower."], "states": {"on the face": {"formation_energy_eV": {"from": "CH4 less 2 H2, in the gas", "rev-vdW-DF2": 1.44, "RPBE": 1.78, "BEEF-vdW": 1.58, "r²SCAN+rVV10": 1.59, "range": "0.34 eV, 21% of their mean size", "signs": "agree"}, "in_rev-vdW-DF2": {"depth_Å": -1.16, "height_over_the_clean_face's_outermost_atoms_Å": 0.65, "nearest_neighbours_Å": {"Ru": [1.97, 1.97, 2.14, 2.14]}, "bader_charge_e": -0.64, "largest_move_of_a_film_atom_Å": 0.11, "strain_energy_of_the_film_without_its_guests_on_the_structures_mesh_eV": 0.2, "wavenumbers_cm-1": "297 451 544", "it_and_its_neighbours_Å": "C 0.00 0.00 0.65; Ru -1.46 0.00 -0.67; Ru 1.46 0.00 -0.67; Ru 0.00 -2.05 0.06; Ru 0.00 2.05 0.06"}}, "shallow": {"formation_energy_eV": {"from": "CH4 less 2 H2, in the gas", "rev-vdW-DF2": 2.18, "RPBE": 2.51, "BEEF-vdW": 2.24, "r²SCAN+rVV10": 2.39, "range": "0.33 eV, 14% of their mean size", "signs": "agree"}, "energy_over_that_on_the_face_eV": {"rev-vdW-DF2": 0.74, "RPBE": 0.74, "BEEF-vdW": 0.66, "r²SCAN+rVV10": 0.8, "range": "0.14 eV, 19% of their mean size", "signs": "agree"}, "in_rev-vdW-DF2": {"depth_Å": 0.48, "height_over_the_clean_face's_outermost_atoms_Å": -0.71, "nearest_neighbours_Å": {"Ru": [1.86, 2.03, 2.03, 2.16, 2.16]}, "bader_charge_e": -0.65, "largest_move_of_a_film_atom_Å": 0.91, "strain_energy_of_the_film_without_its_guests_on_the_structures_mesh_eV": 1.81, "wavenumbers_cm-1": "362 460 725", "it_and_its_neighbours_Å": "C 0.00 0.00 -0.71; Ru 0.00 -1.23 0.69; Ru 1.38 1.49 -0.71; Ru -1.38 1.49 -0.71; Ru -1.36 -0.64 -2.26; Ru 1.36 -0.64 -2.26"}}, "deep": {"formation_energy_eV": {"from": "CH4 less 2 H2, in the gas", "rev-vdW-DF2": 2.72, "RPBE": 3.01, "BEEF-vdW": 2.77, "r²SCAN+rVV10": 2.98, "range": "0.29 eV, 10% of their mean size", "signs": "agree"}, "energy_over_that_on_the_face_eV": {"rev-vdW-DF2": 1.27, "RPBE": 1.23, "BEEF-vdW": 1.19, "r²SCAN+rVV10": 1.39, "range": "0.20 eV, 16% of their mean size", "signs": "agree"}, "in_rev-vdW-DF2": {"depth_Å": 3.21, "height_over_the_clean_face's_outermost_atoms_Å": -3.77, "nearest_neighbours_Å": {"Ru": [1.99, 1.99, 2.0, 2.01, 2.01, 2.02]}, "bader_charge_e": -0.78, "largest_move_of_a_film_atom_Å": 0.16, "strain_energy_of_the_film_without_its_guests_on_the_structures_mesh_eV": 0.72, "wavenumbers_cm-1": "565 632 635", "it_and_its_neighbours_Å": "C 0.00 0.00 -3.77; Ru 1.44 -1.08 -4.62; Ru -1.44 -1.08 -4.62; Ru 0.00 -1.08 -2.08; Ru -1.42 1.14 -2.92; Ru 1.42 1.14 -2.91; Ru 0.00 1.14 -5.43"}}}, "barriers": {"rates": "By transition-state theory for one atom, at kT/h over the highest in free energy of the top and the two states, with no tunnelling or count of equivalent paths. Only that atom vibrates, harmonically and as in rev-vdW-DF2, with modes under 50 cm⁻¹ raised to that. At a top it has the two modes across its own motion.", "°C": [200, 300, 400], "from the face to the shallow state": {"route": "PET-MAD's route has 1 saddle. DFT tried the tops of 3 routes.", "inward": {"barrier_eV": {"rev-vdW-DF2": 0.95, "RPBE": 0.88, "BEEF-vdW": 0.84, "r²SCAN+rVV10": 0.97, "range": "0.13 eV, 14% of their mean size"}, "rev-vdW-DF2_zero_point_change_to_the_top_eV": -0.01, "rev-vdW-DF2_prefactor_at_300_°C_per_s": "5.4e+12", "log10_rate_constant_per_s": {"rev-vdW-DF2": [2.6, 4.4, 5.7], "RPBE": [3.4, 5.0, 6.2], "BEEF-vdW": [3.8, 5.4, 6.5], "r²SCAN+rVV10": [2.4, 4.2, 5.5], "range": [1.4, 1.2, 1.0]}}, "outward": {"barrier_eV": {"rev-vdW-DF2": 0.22, "RPBE": 0.15, "BEEF-vdW": 0.19, "r²SCAN+rVV10": 0.17, "range": "0.07 eV, 38% of their mean size"}, "rev-vdW-DF2_zero_point_change_to_the_top_eV": -0.02, "rev-vdW-DF2_prefactor_at_300_°C_per_s": "7.0e+12", "log10_rate_constant_per_s": {"rev-vdW-DF2": [10.8, 11.2, 11.4], "RPBE": [11.5, 11.8, 11.9], "BEEF-vdW": [11.1, 11.4, 11.6], "r²SCAN+rVV10": [11.2, 11.6, 11.8], "range": [0.7, 0.6, 0.5]}}, "top_in_rev-vdW-DF2": {"depth_Å": -0.54, "height_over_the_clean_face's_outermost_atoms_Å": 0.13, "nearest_neighbours_Å": {"Ru": [1.84, 1.92, 1.92]}, "bader_charge_e": -0.58, "largest_move_of_a_film_atom_Å": 0.83, "strain_energy_of_the_film_without_its_guests_on_the_structures_mesh_eV": 1.7, "wavenumbers_cm-1": "517 646", "it_and_its_neighbours_Å": "C 0.00 0.00 0.13; Ru 0.00 -1.79 0.57; Ru -1.42 1.01 -0.68; Ru 1.42 1.01 -0.68"}, "minima_on_its_two_sides_in_rev-vdW-DF2": {"outer": {"is": "on the face", "depth_Å": -1.16, "eV_against_the_top_on_the_structures_mesh": -0.94}, "inner": {"is": "shallow", "depth_Å": 0.48, "eV_against_the_top_on_the_structures_mesh": -0.21}}}, "from the shallow state to the deep state": {"route": "PET-MAD's route has 3 saddles, of which DFT tried the highest 1. DFT tried the tops of 2 routes.", "inward": {"barrier_eV": {"rev-vdW-DF2": 2.14, "RPBE": 2.01, "BEEF-vdW": 2.04, "r²SCAN+rVV10": 2.21, "range": "0.20 eV, 10% of their mean size"}, "rev-vdW-DF2_zero_point_change_to_the_top_eV": 0.0, "rev-vdW-DF2_prefactor_at_300_°C_per_s": "5.5e+12", "log10_rate_constant_per_s": {"rev-vdW-DF2": [-10.1, -6.1, -3.3], "RPBE": [-8.8, -5.0, -2.4], "BEEF-vdW": [-9.1, -5.2, -2.6], "r²SCAN+rVV10": [-10.8, -6.7, -3.8], "range": [2.0, 1.7, 1.4]}}, "outward": {"barrier_eV": {"rev-vdW-DF2": 1.6, "RPBE": 1.52, "BEEF-vdW": 1.51, "r²SCAN+rVV10": 1.62, "range": "0.11 eV, 7% of their mean size"}, "rev-vdW-DF2_zero_point_change_to_the_top_eV": -0.01, "rev-vdW-DF2_prefactor_at_300_°C_per_s": "7.7e+12", "log10_rate_constant_per_s": {"rev-vdW-DF2": [-4.1, -1.1, 1.0], "RPBE": [-3.2, -0.3, 1.6], "BEEF-vdW": [-3.1, -0.3, 1.7], "r²SCAN+rVV10": [-4.2, -1.2, 0.9], "range": [1.1, 0.9, 0.8]}}, "top_in_rev-vdW-DF2": {"depth_Å": 2.14, "height_over_the_clean_face's_outermost_atoms_Å": -2.85, "nearest_neighbours_Å": {"Ru": [1.84, 1.86, 1.86, 2.23]}, "bader_charge_e": -0.61, "largest_move_of_a_film_atom_Å": 0.43, "strain_energy_of_the_film_without_its_guests_on_the_structures_mesh_eV": 2.02, "wavenumbers_cm-1": "738 877", "it_and_its_neighbours_Å": "C 0.00 0.00 -2.85; Ru 0.00 -1.67 -2.09; Ru -1.54 1.01 -3.10; Ru 1.54 1.01 -3.10; Ru 0.00 0.75 -0.75"}, "minima_on_its_two_sides_in_rev-vdW-DF2": {"outer": {"is": "shallow", "depth_Å": 1.6, "eV_against_the_top_on_the_structures_mesh": -1.46}, "inner": {"is": "deep", "depth_Å": 3.21, "eV_against_the_top_on_the_structures_mesh": -1.69}}}}, "doubts": ["Some of these results are doubtful; see the notes after them."], "notes_on_the_results": {"doubts": ["The top before the shallow state may be too high, as another route couldn't be settled in DFT. Its proposed saddle didn't converge."]}, "run_times": ["rev-vdW-DF2 single points on a crystal at several volumes in VASP (2 atoms): 370 s on 16 vCPUs (AMD EPYC).", "RPBE single points on a crystal at several volumes in VASP (2 atoms): 45 s on 16 vCPUs (AMD EPYC).", "BEEF-vdW single points on a crystal at several volumes in VASP (2 atoms): 384 s on 16 vCPUs (AMD EPYC).", "r²SCAN+rVV10 single points on a crystal at several volumes in VASP (2 atoms): 132 s on 16 vCPUs (AMD EPYC).", "a search with the learned potential PET-MAD, 6 runs (60 to 61 atoms): 17 to 2,638 s each on 16 vCPUs (AMD EPYC, Intel Xeon).", "rev-vdW-DF2 relaxation of a slab in VASP, with the learned potential PET-MAD choosing the steps, 10 runs (60 to 61 atoms): 822 to 2,833 s each on 16 vCPUs (AMD EPYC, Intel Xeon).", "rev-vdW-DF2 single point on a slab in VASP, with Bader's charges by critic2, 7 runs (60 to 61 atoms): 843 to 1,452 s each on 16 vCPUs (AMD EPYC, Intel Xeon).", "RPBE, BEEF-vdW and r²SCAN+rVV10 single points on a slab in VASP, 6 runs (60 to 61 atoms): 2,601 to 5,610 s each on 16 vCPUs (AMD EPYC, Intel Xeon).", "rev-vdW-DF2 test for spin in VASP (60 atoms): 1,815 s on 16 vCPUs (AMD EPYC).", "rev-vdW-DF2 test for spin, force constants of a guest, and single point without it in VASP, 5 runs (61 atoms): 4,176 to 5,031 s each on 16 vCPUs (AMD EPYC, Intel Xeon).", "rev-vdW-DF2 search for a saddle in VASP, with the learned potential PET-MAD choosing the steps, 5 runs (61 atoms): 1,761 to 2,886 s each on 16 vCPUs (AMD EPYC).", "rev-vdW-DF2 relaxations from a saddle's two sides in VASP, with the learned potential PET-MAD choosing the steps, 2 runs (61 atoms): 4,195 to 7,277 s each on 16 vCPUs (AMD EPYC, Intel Xeon).", "rev-vdW-DF2 relaxation of a molecule, and its single points in four functionals, in VASP, 2 runs (2 to 5 atoms): 132 to 153 s each on 16 vCPUs (AMD EPYC)."]}